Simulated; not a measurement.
{"formula": "La2NiO4", "space_group": "P4_2/ncm", "property": "surface energy and band edges", "of": {"face": "(1 1 2)", "terminations": ["O, with half a plane of O at 0.35 Å and LaO at 0.93 Å beneath it as cut", "O, with half a plane of O at 0.09 Å, 2 Ni at 0.22 Å, 2 O at 0.35 Å and LaO at 0.93 Å beneath it as cut"]}, "method": {"name": "r²SCAN+U (U = 2.4 eV on Ni) on a slab, with HSE06 for the band edges that are marked so", "program": "dft", "known_error": "Magnets with a gap are untested, and on ten faces of other crystals ionisation energies were on average 0.8 eV too low in r²SCAN and 0.4 eV off in HSE06, and up to 1.7 and 1.1 too low. No slab in those tests had a U."}, "notes": ["The slab was started in the crystal's magnetic order, and no other was tried at the face.", "The band edges are the crystal's own, and leave out the face's states in the gap, which either side may hold.", "The moments are sizes, for each element's outermost atoms, however deep those lie. Each is within a sphere whose radius is about 0.4 of its atom's shortest bond, so a change in that bond at the face changes the value by that alone.", "The cut isn't flat, but goes round some atoms.", "The cut breaks 26.0 La–O (2.34 to 3.10 Å) and 6.9 Ni–O (1.96 to 2.23 Å) bonds per nm², for the two new faces together.", "The slab's two sides differ, so its energy and stress are their means, and any pair of numbers is in the order of the terminations.", "With a U, the d or f electrons at a face may have several states, and no other was sought.", "The slab is bare and stoichiometric. A learned potential (PET-OMat) chose its cut and starting positions, from which r²SCAN+U relaxed it, with its middle held. A reconstruction may have been missed.", "The remaining notes are on the crystal's structure and ground state.", "In our tests on oxides of divalent Mn or Ni, the gap in r²SCAN with a U was mostly too narrow, by up to 1.8 eV.", "r²SCAN+U can choose the wrong magnetic order, or give one to a crystal that really has none."], "caution": "Some of these results are doubtful; see the notes after them.", "structure": {"origin_choice": 2, "cell": {"a": 5.549, "c": 12.434}, "sites": [["La", "8i", 0.0104, 0.0104, 0.1366], ["Ni", "4c", 0, 0, 0.5], ["O", "4a", 0.75, 0.25, 0], ["O", "4e", 0.25, 0.25, 0.4802], ["O", "8i", 0.0393, 0.0393, 0.6779]], "relaxed_in": "r²SCAN+U (U = 2.4 eV on Ni)", "starting_structure": "a measured one from the Crystallography Open Database", "slab": {"atoms": 168, "thickness_A": 19.9, "surface_cell": {"a": 7.85, "b": 14.7, "gamma": 90.0}}}, "values": {"mean_surface_energy_J_per_m2": 1.08, "ionisation_energy_eV": [4.16, 4.45], "electron_affinity_eV": [1.64, 1.92], "ionisation_energy_hse06_eV": [4.72, 4.99], "electron_affinity_hse06_eV": [1.27, 1.55], "empty_surface_states_below_conduction_bottom_eV": 0.6, "mean_tensile_surface_stress_averaged_over_directions_N_per_m": 0.2, "outer_atoms_move_out_from_slab_middle_A": [{"O": -0.33}, {"O": -0.25}], "moment_within_spheres_of_topmost_atoms_μB": [{"Ni": 1.54}, {"Ni": 1.59}], "their_moment_within_spheres_in_the_crystal_μB": [{"Ni": 1.61}, {"Ni": 1.61}]}, "ground_state": {"method": "r²SCAN+U", "program": "dft", "energy_above_hull_meV_per_atom": 10, "magnetic_order": "antiferromagnetic"}, "notes_on_the_results": {"notes": ["Relaxing moves O atoms by up to 2.1 Å, so the values are of a face that has rearranged, and may no longer end as it was cut."]}, "run_times": {"this_property": ["The learned potential PET-OMat, first guess at the structure, which DFT may not use (28 atoms): 11 s on 4 vCPUs (AMD EPYC).", "The learned potential PET-OMat, screening and relaxations of candidate slabs, 4 runs: from 1.7 min (at most 96 atoms, 1 face) to 4.4 min (at most 200 atoms, 6 faces) on 16 vCPUs, summing to 12 min.", "r²SCAN+U single point, 2 runs (168 atoms, spin-polarised, cell with vacuum): 14 min (6 k-points) and 54 min (28 k-points) on 32 vCPUs (AMD EPYC).", "r²SCAN+U single point, 4 runs (28 atoms, spin-polarised): from 33 s (40 k-points) to 2.2 min (48 k-points) on 4 vCPUs, summing to 5.3 min.", "r²SCAN+U single point, 9 runs (spin-polarised): from 17 s (28 atoms, 9 k-points, cell with vacuum) to 9.0 min (168 atoms, 6 k-points, cell with vacuum) on 16 vCPUs (AMD EPYC), summing to 24 min.", "r²SCAN+U relaxation in a fixed cell, 3 runs (spin-polarised, cell with vacuum, 6 steps): from 2.0 min (56 atoms, 9 k-points) to 8.3 min (112 atoms, 6 k-points) on 16 vCPUs (AMD EPYC), summing to 14 min.", "r²SCAN+U relaxation in a fixed cell (168 atoms, 6 k-points, spin-polarised, cell with vacuum, 6 steps): 9.6 min on 32 vCPUs (AMD EPYC).", "r²SCAN+U relaxation in a fixed cell (28 atoms, 9 k-points, spin-polarised, cell with vacuum, 6 steps): 2.6 min on 4 vCPUs (AMD EPYC).", "r²SCAN+U relaxation in a fixed cell (56 atoms, 6 k-points, spin-polarised, cell with vacuum, 5 steps): 6 s on one H100 GPU.", "r²SCAN+U single point with band energies, 3 runs (spin-polarised, cell with vacuum): from 4.6 min (56 atoms, 16 k-points, bands at 38 k-points) to 26 min (168 atoms, 6 k-points, bands at 17 k-points) on 16 vCPUs (AMD EPYC), summing to 42 min.", "r²SCAN+U single point with band energies (28 atoms, 16 k-points, bands at 1 k-point, spin-polarised): 35 s on 4 vCPUs (AMD EPYC).", "HSE06 single point with band energies (28 atoms, 16 k-points, bands at 1 k-point, spin-polarised): 85 s on 16 vCPUs (AMD EPYC).", "HSE06 single point (112 atoms, 2 k-points, spin-polarised, cell with vacuum): 5.4 h on 32 vCPUs (Intel Xeon).", "HSE06 single point, 2 runs (spin-polarised, cell with vacuum): 19 min (28 atoms, 9 k-points) and 42 min (56 atoms, 3 k-points) on 16 vCPUs (AMD EPYC).", "Together these used 257 vCPU-hours and 6 s of an H100.", "These runs were for 3 cuts of its faces together."]}}